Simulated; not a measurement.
{"series": "H₂ splitting across Al–O in amorphous films", "what_changes": "the film", "about": "These values are gathered from the members' own records, and the series may have further members that aren't given here. A pair of members is compared in the methods that have both. The methods disagree on it if two put it in opposite orders, each by more than any stated margin, and it's otherwise too close to tell if one is within that margin. Signs are counted likewise. A percentage is null where the mean size is within the margin. Agreement between methods doesn't show that they're right.", "quantities": [{"quantity": "the lowest top over the free gas, in eV", "methods_and_checks": ["Plane-wave PAW DFT in VASP 6.6.1, at Γ, in periodic amorphous cells with no surface, which a learned potential quenched or annealed and DFT relaxed. The learned potential PET-MAD searched the bonds, and r²SCAN+rVV10 repeated a few. The other methods are single points at its structures. A molecule H–Y splits across a bond M–X, to give M–Y and X–H. It reacts, with no second one to help it, and energies have no zero-point term. A top is a path's highest saddle, and its barrier counts from the lowest minimum found before it, inside the film. A lowest value is among the few bonds that DFT repeated, and a typical one is a mean over about three near the potential's median. Energies over the free gas include the strain of making room in a cell of fixed volume, which a surface would spare, and which can outweigh the bonds' own energies in a dense film or for a large molecule. At a metal, Y usually ends among several cations, of which M is only one and needn't be the nearest, so a film's different bonds can give much the same products. In a silicate X may have no second Si, so that the reaction there cuts no bridge between two Si. These reactions missed our thin check against measurements: the lowest energies of reaction were about 1.1 eV (530%) too low, the measured ones lay between our lowest and typical ones, and one of three orders was wrong. In small molecules all four functionals put such tops about 0.2 eV (15%) under CCSD(T)'s, so their agreement doesn't bound the error. A typical value is also unsure by about 0.2 eV (11 to 27%), from the choice of bonds. In films with a metal, a harder search moved values by up to 0.4 eV (about half their size), and a large molecule's typical ones by far more."], "members": [{"member": "amorphous Al₂O₃", "note": "With the gas taken from the path's start, the film relaxes to a form 0.32 eV over its first, so energies over the bare film may be too high by as much, and the barrier off by as much.", "r²SCAN+rVV10": 0.54, "r²SCAN": 0.66, "rev-vdW-DF2": 0.59, "PBE0-D3(BJ)": 0.46}, {"member": "amorphous Al₂SiO₅", "r²SCAN+rVV10": 0.65, "r²SCAN": 0.74, "rev-vdW-DF2": 0.79, "PBE0-D3(BJ)": 0.58}, {"member": "amorphous Al₃O₃N", "note": "Of the 6 bonds studied, the molecule falls apart from a start with the bond already open at 2. The lowest start from which it falls apart lies about 1.3 eV over the free gas, in r²SCAN+rVV10."}, {"member": "amorphous HfAl₂O₅", "note": "With the gas taken from the path's start, the film relaxes to a form 0.36 eV over its first, so energies over the bare film may be too high by as much, and the barrier off by as much.", "r²SCAN+rVV10": 0.72, "r²SCAN": 0.83, "rev-vdW-DF2": 0.97, "PBE0-D3(BJ)": 0.63}, {"member": "amorphous LaAlO₃", "note": "Of the 6 bonds studied, the molecule splits at another bond first at 1. M and X stay bonded.", "r²SCAN+rVV10": 0.89, "r²SCAN": 1.0, "rev-vdW-DF2": 0.99, "PBE0-D3(BJ)": 0.82}, {"member": "amorphous Zr₂Al₂O₇", "r²SCAN+rVV10": 1.26, "r²SCAN": 1.38, "rev-vdW-DF2": 1.31, "PBE0-D3(BJ)": 1.12}], "agreement": {"margin": 0.1, "all methods": {"on_each_member's_sign": {"agree": 5, "disagree": 0}, "on_each_pair's_order": {"agree": 7, "disagree": 0, "too_close_to_tell": 3}}, "r²SCAN against r²SCAN+rVV10": {"on_each_member's_sign": {"agree": 5, "disagree": 0}, "on_each_pair's_order": {"agree": 8, "disagree": 0, "too_close_to_tell": 2}, "mean_difference": 0.11, "mean_absolute_difference_as_percent_of_the_mean_size": 13.5, "mean_absolute_difference_in_changes_between_members_as_percent_of_their_mean_size": 4.2}, "rev-vdW-DF2 against r²SCAN+rVV10": {"on_each_member's_sign": {"agree": 5, "disagree": 0}, "on_each_pair's_order": {"agree": 8, "disagree": 0, "too_close_to_tell": 2}, "mean_difference": 0.118, "mean_absolute_difference_as_percent_of_the_mean_size": 14.5, "mean_absolute_difference_in_changes_between_members_as_percent_of_their_mean_size": 29.2}, "PBE0-D3(BJ) against r²SCAN+rVV10": {"on_each_member's_sign": {"agree": 5, "disagree": 0}, "on_each_pair's_order": {"agree": 9, "disagree": 0, "too_close_to_tell": 1}, "mean_difference": -0.09, "mean_absolute_difference_as_percent_of_the_mean_size": 11.1, "mean_absolute_difference_in_changes_between_members_as_percent_of_their_mean_size": 9.5}}}, {"quantity": "the barrier at the bond with the lowest top, in eV", "methods_and_checks": ["Plane-wave PAW DFT in VASP 6.6.1, at Γ, in periodic amorphous cells with no surface, which a learned potential quenched or annealed and DFT relaxed. The learned potential PET-MAD searched the bonds, and r²SCAN+rVV10 repeated a few. The other methods are single points at its structures. A molecule H–Y splits across a bond M–X, to give M–Y and X–H. It reacts, with no second one to help it, and energies have no zero-point term. A top is a path's highest saddle, and its barrier counts from the lowest minimum found before it, inside the film. A lowest value is among the few bonds that DFT repeated, and a typical one is a mean over about three near the potential's median. Energies over the free gas include the strain of making room in a cell of fixed volume, which a surface would spare, and which can outweigh the bonds' own energies in a dense film or for a large molecule. At a metal, Y usually ends among several cations, of which M is only one and needn't be the nearest, so a film's different bonds can give much the same products. In a silicate X may have no second Si, so that the reaction there cuts no bridge between two Si. These reactions missed our thin check against measurements: the lowest energies of reaction were about 1.1 eV (530%) too low, the measured ones lay between our lowest and typical ones, and one of three orders was wrong. In small molecules all four functionals put such tops about 0.2 eV (15%) under CCSD(T)'s, so their agreement doesn't bound the error. A typical value is also unsure by about 0.2 eV (11 to 27%), from the choice of bonds. In films with a metal, a harder search moved values by up to 0.4 eV (about half their size), and a large molecule's typical ones by far more."], "members": [{"member": "amorphous Al₂O₃", "note": "With the gas taken from the path's start, the film relaxes to a form 0.32 eV over its first, so energies over the bare film may be too high by as much, and the barrier off by as much.", "r²SCAN+rVV10": 0.29, "r²SCAN": 0.29, "rev-vdW-DF2": 0.28, "PBE0-D3(BJ)": 0.3}, {"member": "amorphous Al₂SiO₅", "r²SCAN+rVV10": 0.84, "r²SCAN": 0.83, "rev-vdW-DF2": 0.96, "PBE0-D3(BJ)": 0.8}, {"member": "amorphous Al₃O₃N", "note": "Of the 6 bonds studied, the molecule falls apart from a start with the bond already open at 2."}, {"member": "amorphous HfAl₂O₅", "note": "With the gas taken from the path's start, the film relaxes to a form 0.36 eV over its first, so energies over the bare film may be too high by as much, and the barrier off by as much.", "r²SCAN+rVV10": 0.39, "r²SCAN": 0.37, "rev-vdW-DF2": 0.56, "PBE0-D3(BJ)": 0.37}, {"member": "amorphous LaAlO₃", "note": "Of the 6 bonds studied, the molecule splits at another bond first at 1. M and X stay bonded.", "r²SCAN+rVV10": 0.91, "r²SCAN": 0.9, "rev-vdW-DF2": 0.95, "PBE0-D3(BJ)": 0.89}, {"member": "amorphous Zr₂Al₂O₇", "r²SCAN+rVV10": 0.33, "r²SCAN": 0.33, "rev-vdW-DF2": 0.29, "PBE0-D3(BJ)": 0.33}], "agreement": {"margin": 0.1, "all methods": {"on_each_member's_sign": {"agree": 5, "disagree": 0}, "on_each_pair's_order": {"agree": 6, "disagree": 0, "too_close_to_tell": 4}}, "r²SCAN against r²SCAN+rVV10": {"on_each_member's_sign": {"agree": 5, "disagree": 0}, "on_each_pair's_order": {"agree": 6, "disagree": 0, "too_close_to_tell": 4}, "mean_difference": -0.008, "mean_absolute_difference_as_percent_of_the_mean_size": 1.4, "mean_absolute_difference_in_changes_between_members_as_percent_of_their_mean_size": 2.9}, "rev-vdW-DF2 against r²SCAN+rVV10": {"on_each_member's_sign": {"agree": 5, "disagree": 0}, "on_each_pair's_order": {"agree": 6, "disagree": 0, "too_close_to_tell": 4}, "mean_difference": 0.056, "mean_absolute_difference_as_percent_of_the_mean_size": 13.8, "mean_absolute_difference_in_changes_between_members_as_percent_of_their_mean_size": 31.4}, "PBE0-D3(BJ) against r²SCAN+rVV10": {"on_each_member's_sign": {"agree": 5, "disagree": 0}, "on_each_pair's_order": {"agree": 6, "disagree": 0, "too_close_to_tell": 4}, "mean_difference": -0.014, "mean_absolute_difference_as_percent_of_the_mean_size": 3.3, "mean_absolute_difference_in_changes_between_members_as_percent_of_their_mean_size": 6.9}}}, {"quantity": "the lowest energy of reaction, in eV", "methods_and_checks": ["Plane-wave PAW DFT in VASP 6.6.1, at Γ, in periodic amorphous cells with no surface, which a learned potential quenched or annealed and DFT relaxed. The learned potential PET-MAD searched the bonds, and r²SCAN+rVV10 repeated a few. The other methods are single points at its structures. A molecule H–Y splits across a bond M–X, to give M–Y and X–H. It reacts, with no second one to help it, and energies have no zero-point term. A top is a path's highest saddle, and its barrier counts from the lowest minimum found before it, inside the film. A lowest value is among the few bonds that DFT repeated, and a typical one is a mean over about three near the potential's median. Energies over the free gas include the strain of making room in a cell of fixed volume, which a surface would spare, and which can outweigh the bonds' own energies in a dense film or for a large molecule. At a metal, Y usually ends among several cations, of which M is only one and needn't be the nearest, so a film's different bonds can give much the same products. In a silicate X may have no second Si, so that the reaction there cuts no bridge between two Si. These reactions missed our thin check against measurements: the lowest energies of reaction were about 1.1 eV (530%) too low, the measured ones lay between our lowest and typical ones, and one of three orders was wrong. In small molecules all four functionals put such tops about 0.2 eV (15%) under CCSD(T)'s, so their agreement doesn't bound the error. A typical value is also unsure by about 0.2 eV (11 to 27%), from the choice of bonds. In films with a metal, a harder search moved values by up to 0.4 eV (about half their size), and a large molecule's typical ones by far more."], "members": [{"member": "amorphous Al₂O₃", "note": "With the gas taken from the path's start, the film relaxes to a form 0.32 eV over its first, so energies over the bare film may be too high by as much, and the barrier off by as much.", "r²SCAN+rVV10": 0.41, "r²SCAN": 0.54, "rev-vdW-DF2": 0.49, "PBE0-D3(BJ)": 0.26}, {"member": "amorphous Al₂SiO₅", "note": "M and X stay bonded.", "r²SCAN+rVV10": 0.26, "r²SCAN": 0.37, "rev-vdW-DF2": 0.34, "PBE0-D3(BJ)": 0.16}, {"member": "amorphous Al₃O₃N", "note": "M and X stay bonded.", "r²SCAN+rVV10": 0.27, "r²SCAN": 0.39, "rev-vdW-DF2": 0.43, "PBE0-D3(BJ)": 0.08}, {"member": "amorphous HfAl₂O₅", "note": "M and X stay bonded.", "r²SCAN+rVV10": 0.62, "r²SCAN": 0.73, "rev-vdW-DF2": 0.74, "PBE0-D3(BJ)": 0.45}, {"member": "amorphous LaAlO₃", "note": "M and X stay bonded.", "r²SCAN+rVV10": -0.04, "r²SCAN": 0.08, "rev-vdW-DF2": 0.03, "PBE0-D3(BJ)": -0.22}, {"member": "amorphous Zr₂Al₂O₇", "r²SCAN+rVV10": 0.77, "r²SCAN": 0.89, "rev-vdW-DF2": 0.9, "PBE0-D3(BJ)": 0.55}], "agreement": {"margin": 0.1, "all methods": {"on_each_member's_sign": {"agree": 4, "disagree": 0, "too_close_to_tell": 2}, "on_each_pair's_order": {"agree": 11, "disagree": 0, "too_close_to_tell": 4}}, "r²SCAN against r²SCAN+rVV10": {"on_each_member's_sign": {"agree": 5, "disagree": 0, "too_close_to_tell": 1}, "on_each_pair's_order": {"agree": 14, "disagree": 0, "too_close_to_tell": 1}, "mean_difference": 0.118, "mean_absolute_difference_as_percent_of_the_mean_size": 30.0, "mean_absolute_difference_in_changes_between_members_as_percent_of_their_mean_size": 2.5}, "rev-vdW-DF2 against r²SCAN+rVV10": {"on_each_member's_sign": {"agree": 5, "disagree": 0, "too_close_to_tell": 1}, "on_each_pair's_order": {"agree": 13, "disagree": 0, "too_close_to_tell": 2}, "mean_difference": 0.107, "mean_absolute_difference_as_percent_of_the_mean_size": 27.0, "mean_absolute_difference_in_changes_between_members_as_percent_of_their_mean_size": 12.1}, "PBE0-D3(BJ) against r²SCAN+rVV10": {"on_each_member's_sign": {"agree": 4, "disagree": 0, "too_close_to_tell": 2}, "on_each_pair's_order": {"agree": 12, "disagree": 0, "too_close_to_tell": 3}, "mean_difference": -0.168, "mean_absolute_difference_as_percent_of_the_mean_size": 42.6, "mean_absolute_difference_in_changes_between_members_as_percent_of_their_mean_size": 13.9}}}, {"quantity": "a typical top over the free gas, in eV", "methods_and_checks": ["Plane-wave PAW DFT in VASP 6.6.1, at Γ, in periodic amorphous cells with no surface, which a learned potential quenched or annealed and DFT relaxed. The learned potential PET-MAD searched the bonds, and r²SCAN+rVV10 repeated a few. The other methods are single points at its structures. A molecule H–Y splits across a bond M–X, to give M–Y and X–H. It reacts, with no second one to help it, and energies have no zero-point term. A top is a path's highest saddle, and its barrier counts from the lowest minimum found before it, inside the film. A lowest value is among the few bonds that DFT repeated, and a typical one is a mean over about three near the potential's median. Energies over the free gas include the strain of making room in a cell of fixed volume, which a surface would spare, and which can outweigh the bonds' own energies in a dense film or for a large molecule. At a metal, Y usually ends among several cations, of which M is only one and needn't be the nearest, so a film's different bonds can give much the same products. In a silicate X may have no second Si, so that the reaction there cuts no bridge between two Si. These reactions missed our thin check against measurements: the lowest energies of reaction were about 1.1 eV (530%) too low, the measured ones lay between our lowest and typical ones, and one of three orders was wrong. In small molecules all four functionals put such tops about 0.2 eV (15%) under CCSD(T)'s, so their agreement doesn't bound the error. A typical value is also unsure by about 0.2 eV (11 to 27%), from the choice of bonds. In films with a metal, a harder search moved values by up to 0.4 eV (about half their size), and a large molecule's typical ones by far more."], "members": [{"member": "amorphous Al₂O₃", "note": "It's over 3 bonds. The potential found a path of this reaction's own at only 13 of 24 random bonds. M and X stay bonded at 2 of them. A doubt at one of them: The path's own end is only 0.04 eV under its top, so the way on to the products' lowest form may pass higher. A doubt at one of them: The path's own end is only 0.01 eV under its top, so the way on to the products' lowest form may pass higher.", "r²SCAN+rVV10": 2.72, "r²SCAN": 2.85, "rev-vdW-DF2": 2.75, "PBE0-D3(BJ)": 2.54}, {"member": "amorphous Al₂SiO₅", "note": "It's over 3 bonds. The potential found a path of this reaction's own at only 14 of 24 random bonds. M and X stay bonded at 2 of them. A doubt at one of them: The path's own end is only 0.13 eV under its top, so the way on to the products' lowest form may pass higher. A doubt at one of them: The path's own end is only 0.04 eV under its top, so the way on to the products' lowest form may pass higher.", "r²SCAN+rVV10": 2.62, "r²SCAN": 2.74, "rev-vdW-DF2": 2.62, "PBE0-D3(BJ)": 2.51}, {"member": "amorphous Al₃O₃N", "note": "It's over 2 bonds. Of the 3 typical bonds studied, the molecule falls apart from a start with the bond already open at 1. M and X stay bonded at 2 of them.", "r²SCAN+rVV10": 2.51, "r²SCAN": 2.63, "rev-vdW-DF2": 2.52, "PBE0-D3(BJ)": 2.32}, {"member": "amorphous HfAl₂O₅", "note": "It's over 3 bonds. The potential found a path of this reaction's own at only 15 of 24 random bonds. M and X stay bonded at 3 of them.", "r²SCAN+rVV10": 2.6, "r²SCAN": 2.73, "rev-vdW-DF2": 2.66, "PBE0-D3(BJ)": 2.48}, {"member": "amorphous LaAlO₃", "note": "It's over 3 bonds. The potential found a path of this reaction's own at only 12 of 24 random bonds. M and X stay bonded at 2 of them.", "r²SCAN+rVV10": 2.26, "r²SCAN": 2.37, "rev-vdW-DF2": 2.31, "PBE0-D3(BJ)": 2.13}, {"member": "amorphous Zr₂Al₂O₇", "note": "It's over 3 bonds. The potential found a path of this reaction's own at only 15 of 24 random bonds. M and X stay bonded at 1 of them. A doubt at one of them: The path's own end is only 0.10 eV under its top, so the way on to the products' lowest form may pass higher.", "r²SCAN+rVV10": 2.1, "r²SCAN": 2.22, "rev-vdW-DF2": 2.17, "PBE0-D3(BJ)": 1.97}], "agreement": {"margin": 0.1, "all methods": {"on_each_member's_sign": {"agree": 6, "disagree": 0}, "on_each_pair's_order": {"agree": 10, "disagree": 0, "too_close_to_tell": 5}}, "r²SCAN against r²SCAN+rVV10": {"on_each_member's_sign": {"agree": 6, "disagree": 0}, "on_each_pair's_order": {"agree": 12, "disagree": 0, "too_close_to_tell": 3}, "mean_difference": 0.122, "mean_absolute_difference_as_percent_of_the_mean_size": 4.9, "mean_absolute_difference_in_changes_between_members_as_percent_of_their_mean_size": 3.0}, "rev-vdW-DF2 against r²SCAN+rVV10": {"on_each_member's_sign": {"agree": 6, "disagree": 0}, "on_each_pair's_order": {"agree": 10, "disagree": 0, "too_close_to_tell": 5}, "mean_difference": 0.0367, "mean_absolute_difference_as_percent_of_the_mean_size": 1.5, "mean_absolute_difference_in_changes_between_members_as_percent_of_their_mean_size": 12.2}, "PBE0-D3(BJ) against r²SCAN+rVV10": {"on_each_member's_sign": {"agree": 6, "disagree": 0}, "on_each_pair's_order": {"agree": 11, "disagree": 0, "too_close_to_tell": 4}, "mean_difference": -0.143, "mean_absolute_difference_as_percent_of_the_mean_size": 5.8, "mean_absolute_difference_in_changes_between_members_as_percent_of_their_mean_size": 13.6}}}, {"quantity": "a typical energy of reaction, in eV", "methods_and_checks": ["Plane-wave PAW DFT in VASP 6.6.1, at Γ, in periodic amorphous cells with no surface, which a learned potential quenched or annealed and DFT relaxed. The learned potential PET-MAD searched the bonds, and r²SCAN+rVV10 repeated a few. The other methods are single points at its structures. A molecule H–Y splits across a bond M–X, to give M–Y and X–H. It reacts, with no second one to help it, and energies have no zero-point term. A top is a path's highest saddle, and its barrier counts from the lowest minimum found before it, inside the film. A lowest value is among the few bonds that DFT repeated, and a typical one is a mean over about three near the potential's median. Energies over the free gas include the strain of making room in a cell of fixed volume, which a surface would spare, and which can outweigh the bonds' own energies in a dense film or for a large molecule. At a metal, Y usually ends among several cations, of which M is only one and needn't be the nearest, so a film's different bonds can give much the same products. In a silicate X may have no second Si, so that the reaction there cuts no bridge between two Si. These reactions missed our thin check against measurements: the lowest energies of reaction were about 1.1 eV (530%) too low, the measured ones lay between our lowest and typical ones, and one of three orders was wrong. In small molecules all four functionals put such tops about 0.2 eV (15%) under CCSD(T)'s, so their agreement doesn't bound the error. A typical value is also unsure by about 0.2 eV (11 to 27%), from the choice of bonds. In films with a metal, a harder search moved values by up to 0.4 eV (about half their size), and a large molecule's typical ones by far more."], "members": [{"member": "amorphous Al₂O₃", "note": "It's over 3 bonds. The potential found a path of this reaction's own at only 13 of 24 random bonds. M and X stay bonded at 2 of them.", "r²SCAN+rVV10": 1.79, "r²SCAN": 1.91, "rev-vdW-DF2": 1.85, "PBE0-D3(BJ)": 1.63}, {"member": "amorphous Al₂SiO₅", "note": "It's over 3 bonds. The potential found a path of this reaction's own at only 14 of 24 random bonds. M and X stay bonded at 2 of them.", "r²SCAN+rVV10": 2.17, "r²SCAN": 2.29, "rev-vdW-DF2": 2.16, "PBE0-D3(BJ)": 2.05}, {"member": "amorphous Al₃O₃N", "note": "It's over 3 bonds. M and X stay bonded at 2 of them.", "r²SCAN+rVV10": 2.09, "r²SCAN": 2.21, "rev-vdW-DF2": 2.08, "PBE0-D3(BJ)": 1.9}, {"member": "amorphous HfAl₂O₅", "note": "It's over 3 bonds. The potential found a path of this reaction's own at only 15 of 24 random bonds. M and X stay bonded at 3 of them.", "r²SCAN+rVV10": 1.82, "r²SCAN": 1.95, "rev-vdW-DF2": 1.86, "PBE0-D3(BJ)": 1.66}, {"member": "amorphous LaAlO₃", "note": "It's over 3 bonds. The potential found a path of this reaction's own at only 12 of 24 random bonds. M and X stay bonded at 2 of them.", "r²SCAN+rVV10": 1.61, "r²SCAN": 1.73, "rev-vdW-DF2": 1.68, "PBE0-D3(BJ)": 1.41}, {"member": "amorphous Zr₂Al₂O₇", "note": "It's over 3 bonds. The potential found a path of this reaction's own at only 15 of 24 random bonds. M and X stay bonded at 1 of them.", "r²SCAN+rVV10": 1.32, "r²SCAN": 1.45, "rev-vdW-DF2": 1.39, "PBE0-D3(BJ)": 1.15}], "agreement": {"margin": 0.1, "all methods": {"on_each_member's_sign": {"agree": 6, "disagree": 0}, "on_each_pair's_order": {"agree": 13, "disagree": 0, "too_close_to_tell": 2}}, "r²SCAN against r²SCAN+rVV10": {"on_each_member's_sign": {"agree": 6, "disagree": 0}, "on_each_pair's_order": {"agree": 13, "disagree": 0, "too_close_to_tell": 2}, "mean_difference": 0.123, "mean_absolute_difference_as_percent_of_the_mean_size": 6.9, "mean_absolute_difference_in_changes_between_members_as_percent_of_their_mean_size": 1.4}, "rev-vdW-DF2 against r²SCAN+rVV10": {"on_each_member's_sign": {"agree": 6, "disagree": 0}, "on_each_pair's_order": {"agree": 13, "disagree": 0, "too_close_to_tell": 2}, "mean_difference": 0.0367, "mean_absolute_difference_as_percent_of_the_mean_size": 2.4, "mean_absolute_difference_in_changes_between_members_as_percent_of_their_mean_size": 11.5}, "PBE0-D3(BJ) against r²SCAN+rVV10": {"on_each_member's_sign": {"agree": 6, "disagree": 0}, "on_each_pair's_order": {"agree": 13, "disagree": 0, "too_close_to_tell": 2}, "mean_difference": -0.167, "mean_absolute_difference_as_percent_of_the_mean_size": 9.3, "mean_absolute_difference_in_changes_between_members_as_percent_of_their_mean_size": 8.7}}}]}